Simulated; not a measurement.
{"formula": "Nb4C2SbS", "space_group": "P-6m2", "property": "Bader charges", "method": {"name": "r²SCAN, with Bader's analysis of the density", "program": "our DFT code", "known_error": "In our tests on over 100 crystals, our DFT code's and VASP's mean charges of an element differed by 0.01 e in the median, and by about 0.3 e at most, in perchlorates, where our DFT code's match a calculation with all the electrons."}, "notes": ["Sites are numbered by element in the order of the structure's list, and are given only where an element's atoms differ by 0.05 e or more.", "A Bader charge is not an oxidation state: in a salt it's usually smaller, and in an alloy it also counts how the atoms share the space.", "Our own script averages the atoms' charges, and gives any maximum of the density on a bond between two like atoms of a non-metal or metalloid to those atoms.", "Electrons between the atoms, as in an electride, count as an atom's unless the density has a maximum there.", "The values leave out spin–orbit coupling."], "structure": {"cell": {"a": 3.343, "c": 12.269}, "sites": [["Nb", "2g", 0, 0, 0.357], ["Nb", "2h", "1/3", "2/3", 0.1788], ["C", "2i", "2/3", "1/3", 0.2652], ["Sb", "1a", 0, 0, 0], ["S", "1d", "1/3", "2/3", 0.5]], "relaxed_in": "r²SCAN", "starting_structure": "a calculated one from the Open Quantum Materials Database"}, "values": {"mean_charges_e": {"Nb": 1.45, "C": -1.88, "Sb": -0.79, "S": -1.27}, "charges_of_unlike_sites_e": {"Nb1": 1.56, "Nb2": 1.35}, "mean_basin_volumes_Å3": {"Nb": 12.8, "C": 11.8, "Sb": 24.8, "S": 19.0}}, "ground_state": {"method": "r²SCAN", "program": "our DFT code", "energy_above_hull_meV_per_atom": 39, "magnetic_order": "none"}, "run_times": {"this_property": ["Our DFT code, r²SCAN single point with Bader charges (8 atoms, 900 k-points): 28 s on 4 vCPUs (AMD EPYC)."]}}